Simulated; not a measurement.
{"formula": "Y3Fe2Ga9", "space_group": "Immm", "property": "Bader charges", "method": {"name": "r²SCAN, with Bader's analysis of the density", "program": "our DFT code", "known_error": "In our tests on over 100 crystals, our DFT code's and VASP's mean charges of an element differed by 0.01 e in the median, and by about 0.3 e at most, in perchlorates, where our DFT code's match a calculation with all the electrons."}, "notes": ["Sites are numbered by element in the order of the structure's list, and are given only where an element's atoms differ by 0.05 e or more.", "A Bader charge is not an oxidation state: in a salt it's usually smaller, and in an alloy it also counts how the atoms share the space.", "Our own script averages the atoms' charges, and gives any maximum of the density on a bond between two like atoms of a non-metal or metalloid to those atoms.", "Electrons between the atoms, as in an electride, count as an atom's unless the density has a maximum there.", "The remaining notes are on the crystal's structure and ground state.", "r²SCAN puts the magnetic metals Cr, Fe and Co too low in energy beside many of their compounds, so one that has been made can seem unstable, most of all where that element is among its competing phases.", "r²SCAN can give a metal moments that are too large, or that the real one lacks, and can choose the wrong order."], "values": {"mean_charges_e": {"Y": 1.58, "Fe": -0.15, "Ga": -0.49}, "charges_of_unlike_sites_e": {"Ga1": -0.33, "Ga2": -0.46, "Ga3": -0.57}, "mean_basin_volumes_Å3": {"Y": 15.8, "Fe": 14.8, "Ga": 18.8}}, "structure": {"cell": {"a": 4.202, "b": 9.435, "c": 12.405}, "sites": [["Y", "2a", 0, 0, 0], ["Y", "4i", 0, 0, 0.3074], ["Fe", "4h", 0, 0.1919, 0.5], ["Ga", "2d", 0.5, 0, 0.5], ["Ga", "8l", 0, 0.2831, 0.1305], ["Ga", "8l", 0, 0.3635, 0.3454]], "relaxed_in": "r²SCAN", "starting_structure": "a calculated one from the Alexandria database"}, "ground_state": {"method": "r²SCAN", "program": "our DFT code", "energy_above_hull_meV_per_atom": 33, "magnetic_order": "antiferromagnetic"}, "run_times": {"this_property": ["Our DFT code, r²SCAN single point with Bader charges (28 atoms, 200 k-points, spin-polarised): 1.9 min on 16 vCPUs (AMD EPYC)."]}}